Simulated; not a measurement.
{"step": "Nb(CH3)3Cl2* → Nb(CH3)2Cl2* + CH3*", "covered_by": "I*, 8 in the cell, or 5.2 a nm²", "face": "NbSi₂(10-12)", "about": "Part of a network of reactions for the thermal atomic layer deposition of NbSi2 on itself. The slab was cut from the crystal at rev-vdW-DF2's lattice (a = 4.810, c = 6.607 Å), and is 7.6 Å thick, with its lowest 52% of atoms held and Si outermost. In rev-vdW-DF2 it had the lowest surface energy, by only 1 to 3%, of 24 endings of 6 low-index faces that aren't polar, each in its smallest cell, at chemical potentials midway between those of the film's equilibria with its two neighbouring solids. In rev-vdW-DF2's tests of this slab with Cl, CO and an adatom, a finer k-mesh than the energies' moved an energy of adsorption by up to 0.006 eV (0.5%), a wider cell (where the site was the same) by 0.01 eV (1.0%), and more held layers by 0.03 eV (2.5%), where the percentages are of those energies' mean size.", "method": "Plane-wave PAW DFT in our DFT code. rev-vdW-DF2 made the structures and vibrations, from starts that learned potentials proposed, and r²SCAN+rVV10, optB88-vdW and RPBE are single points on those structures. optB88-vdW is close kin to rev-vdW-DF2, so their agreement shows little. RPBE has no dispersion, so it binds large fragments too weakly, to the slab and to each other. A star marks what is adsorbed. Energies are electronic, with no zero-point energy unless they say so. PET-MAD ran with D3 dispersion. The slab is Nb27Si60, with its lowest 45 atoms held, in a cell of 1.53 nm² by 27.5 Å, with a dipole correction. Its k-mesh is 2×2 shifted for structures and 3×3 shifted for energies, which are extrapolated from a Gaussian smearing of 0.2 eV. Each energy had a search for lower electronic states. rev-vdW-DF2's also tested for a magnet, and the other methods have spin only where it found one. In a bond or a structure the slab's atoms are marked (s) and the layer's (l), and z is from the slab's highest atom under the layer alone. Atoms count as bonded within 1.22 times the sum of their covalent radii plus 0.1 Å, and hollows of different stacking aren't told apart. Wavenumbers are with the slab held still, so by the reduced mass the stretch of a bond to one of its atoms is too low, by up to about half where that atom is much the lighter. The layer is held still too, so the stretch of a heavy atom's bond to one of its light atoms can be several times too low. The layer's copies are spectators, and whatever the equation names is added to them. Every structure has that same count, which stay whole on the slab but are arranged anew, and its energy is taken against the layer alone, as its own search arranged it, which needn't be the lowest way. What is added can squeeze the spectators into the rest of a small cell, which can cost more than on a wide face at this coverage. Only a metal atom that is added, bare or in a complex, may bond to spectators, and not if one of its ligands is their like. Any other bond to one counts as another species, and so as another step. Whether such a layer would form, or last at a process's temperature, isn't tested here. Each reactant and product is at its lowest found, in a cell of its own with the whole layer. But Nb(CH3)3Cl2* was sought by landing the free molecule, so a lower form may lie behind a barrier. A path may pass through such a form, and the values still count from the given one.", "the_layer_alone_in_rev-vdW-DF2": {"copies_by_their_bonds": {"I to 1 Nb and 1 Si": 6, "I to 1 Si": 2}}, "search": "The learned potential PET-MAD began 18 scans and 40 guesses with the bonds half made, tried tops in 80 further arrangements of the spectators, and refined the lowest. DFT tried 3 of its lowest paths, and a lower one may exist. Moves between sites, of the spectators too, are taken to be faster than the step.", "known_errors": ["Against 15 barriers of small molecules on Ru, Rh, Ir and NiAl, derived from measurements (three are those of functionals that match molecular beams, one of them RPBE), the mean absolute error was 0.41 eV (46% of the mean size) in rev-vdW-DF2, 0.50 (55%) in r²SCAN+rVV10, 0.35 (39%) in optB88-vdW and 0.16 (18%) in RPBE. On average rev-vdW-DF2 put the 7 from the gas 0.56 eV (77%) too low, the 5 splittings on the surface 0.29 eV (31%) too low and the 3 recombinations 0.28 eV (22%) too high. In rev-vdW-DF2, 29 differences between them of over 0.2 eV (0.87 on average) were 58% off, and 86% had the right sign. So rev-vdW-DF2 missed our pass mark (0.2 eV and 25%, with differences under 50% off and 85% right in sign). RPBE met it. Trends between faces are barely tested. No measured case had a halogen, a precursor or a large ligand, or was on Mo or a silicide.", "In all 26 whole reactions that were checked against tabulated enthalpies (of metal halides, carbonyls and RuO₄), all four methods put the way from the gaseous precursor to the film too far uphill, by a mean 1.6 to 1.9 eV a molecule (47% to 57% of the mean size). Their spread doesn't show this error, and how it's shared among the steps is unknown.", "That check is of clean faces. Among spectators only two values were checked, water's binding among O on Ru and CO's barrier to burning among O on Rh (with 0.44 of a layer, against the measured 0.5), and the mean absolute error was 0.18 eV (20% of the mean size) in rev-vdW-DF2, 0.33 (37%) in r²SCAN+rVV10, 0.18 (21%) in optB88-vdW and 0.27 (30%) in RPBE. These are too few for a pass.", "A lower arrangement may exist. A fragment that is no step's reactant has seldom had such a start.", "Of 161 random states and tops on covered faces, a search twice as long from another seed found one lower by over 0.1 eV for 29 (18%), by 1.12 eV at most, and only a higher one for 25. It found one for 1 of the 2 that had none.", "In 14 random cases with no spin in the narrower cells, VASP's r²SCAN+rVV10 gave the saddles' heights over their two ends within 0.008 eV of this program's on average (1.0% of their mean size), and 0.04 eV at worst."], "outcome": "The top is a saddle that was converged on DFT's forces, with a negative curvature along its mode. DFT relaxations from its two sides gave the structures before and after it. Those could stop at 0.05 eV/Å, so either may be a shelf and no true minimum.", "top_above_the_reactants_eV": {"covered": {"rev-vdW-DF2": 2.25, "r²SCAN+rVV10": 2.43, "optB88-vdW": 2.48, "RPBE": 4.1, "range": "1.85 eV, 66% of their mean size (0.23 eV without RPBE)"}, "clean": {"rev-vdW-DF2": 0.16, "r²SCAN+rVV10": 0.17, "optB88-vdW": 0.16, "RPBE": 0.15}}, "top_above_the_free_molecule_eV": {"covered": {"rev-vdW-DF2": 1.6, "r²SCAN+rVV10": 1.74, "optB88-vdW": 1.66, "RPBE": 4.32, "range": "2.72 eV, 117% of their mean size (0.14 eV without RPBE)", "signs": "agree"}, "clean": {"rev-vdW-DF2": -1.55, "r²SCAN+rVV10": -1.51, "optB88-vdW": -1.4, "RPBE": 0.56}}, "rise_of_the_top_from_the_clean_face_eV": {"rev-vdW-DF2": 3.15, "r²SCAN+rVV10": 3.25, "optB88-vdW": 3.06, "RPBE": 3.76, "range": "0.70 eV, 21% of their mean size (0.19 eV without RPBE)", "signs": "agree"}, "rates": {"about": "By transition-state theory, at kT/h over the highest in free energy of the top and the two sides, with no tunnelling, diffusion or count of equivalent paths. Where two fragments meet, a constant is per site, and is to be multiplied by both coverages. The adsorbate's atoms vibrate harmonically on a rigid slab, with imaginary modes and those under 50 cm⁻¹ raised to that, which understates the entropy of what is loosely bound. They leave out the layer's own vibrations and the entropy of its arrangements. The products apart have no energy here, so no rise to them is counted.", "°C": [200, 300, 400], "forward": {"rev-vdW-DF2_zero_point_change_to_the_top_eV": 0.06, "rev-vdW-DF2_prefactor_over_the_top_at_300_°C_per_s": "3.2e+08", "log10_rate_constant_per_s": {"rev-vdW-DF2": [-16.0, -11.8, -8.9], "r²SCAN+rVV10": [-17.9, -13.4, -10.2], "optB88-vdW": [-18.5, -13.9, -10.6], "RPBE": [-35.8, -28.1, -22.8], "range": [19.8, 16.3, 13.9], "range_without_RPBE": [2.5, 2.1, 1.7]}}, "from_the_gas": {"about": "Of an ideal gas that is trapped at every collision, and then either leaves or takes this step, on 15 sites a nm². It assumes a free way to where the path begins, which may be a ready hole in the layer, so the real chance may be orders of magnitude lower.", "collisions_per_site_and_s_at_10_Pa": [5600.0, 5100.0, 4700.0], "log10_chance_per_collision_if_the_way_in_is_free": {"rev-vdW-DF2": [-26.3, -23.2, -20.9], "r²SCAN+rVV10": [-27.9, -24.5, -22.0], "optB88-vdW": [-27.0, -23.7, -21.4], "RPBE": [-55.3, -47.1, -41.3], "range": [29.0, 23.9, 20.4], "range_without_RPBE": [1.6, 1.3, 1.1]}}}, "in_rev-vdW-DF2": {"apart": {"Nb(CH3)3Cl2*": "no bond to the slab", "CH3*": "C to 1 Si"}, "along_the_path": {"before": {"eV_against_the_top_on_the_structures_mesh": -0.32, "parting_Nb1–C6_Å": 2.5, "bonded": "Nb to 1 Nb and 3 Si; C to 1 Si (×2); Cl to 1 Si; Cl to 2 Nb"}, "top": {"eV_against_the_top_on_the_structures_mesh": 0.0, "parting_Nb1–C6_Å": 2.62, "bonded": "Nb to 1 Nb and 3 Si; C to 1 Si (×2); Cl to 1 Si; Cl to 1 Nb"}, "after": {"eV_against_the_top_on_the_structures_mesh": -1.14, "parting_Nb1–C6_Å": 4.84, "bonded": "Nb to 2 Nb and 4 Si; C to 1 Si (×2); Cl to 1 Si; Cl to 1 Nb; Nb to a spectator's I"}}, "at_the_top": {"bonds_to_the_slab_Å": {"Nb1–Si(s)": [2.6, 2.65, 3.05], "Nb1–Nb(s)": [3.5], "C6–Si(s)": [1.92], "C10–Si(s)": [1.96], "Cl14–Si(s)": [2.5], "Cl15–Nb(s)": [2.75]}, "own_bonds_Å": {"Nb1–C2": 2.28, "Nb1–C6": 2.62, "Nb1–H8": 2.11, "Nb1–C10": 2.5, "Nb1–H12": 2.14, "Nb1–Cl14": 2.48, "Nb1–Cl15": 2.5}, "bader_charge_e": -1.35, "bader_charges_e": {"Nb1": 1.52, "C2": -0.36, "C6": -0.79, "C10": -0.77, "Cl14": -0.59, "Cl15": -0.62}, "work_function_eV": {"the_layer_alone": 4.75, "with_it": 4.91}, "moment_of_the_cell_μB": 0.71, "wavenumbers_cm-1": "47i 93 108 119 128 135 162 176 181 195 202 239 260 266 282 322 336 363 442 475 515 607 621 663 698 724 726 1147 1234 1241 1310 1313 1380 1396 1405 1430 2637 2740 2891 2911 2956 2985 3013 3030 3041", "to_the_nearest_spectators_Å": ["H13–I(l) 2.68", "H13–I(l) 2.68", "H7–I(l) 2.97"], "structure_Å": "Nb1 0.00 0.00 1.26; C2 0.14 -0.09 3.53; H3 1.09 0.23 3.98; H4 -0.01 -1.16 3.76; H5 -0.67 0.49 3.99; C6 -0.08 2.54 1.87; H7 0.55 3.43 2.06; H8 0.62 1.75 2.26; H9 -0.96 2.59 2.53; C10 2.28 -1.00 1.44; H11 2.10 -2.02 1.79; H12 1.88 -0.31 2.24; H13 3.35 -0.80 1.51; Cl14 -2.36 -0.05 2.00; Cl15 -0.25 -2.48 1.12; Nb(s) 1.07 1.49 -1.72; Si(s) -1.38 0.46 -0.90; Si(s) 1.91 -0.69 -0.46; Si(s) -0.49 2.74 0.01; Si(s) -3.74 -0.64 -0.01; Nb(s) 0.86 -3.20 -1.29; I(l) 5.49 -2.32 2.05; I(l) 4.00 1.80 1.33; I(l) 2.85 5.27 2.42"}}, "notes": ["Nb(CH3)3Cl2* is bound differently on the clean face (Nb to 3 Nb and 3 Si; C to 1 Si; C to 1 Nb; H to 1 Nb; Cl to 1 Nb (×2)), so the two faces' values are of unlike states.", "In RPBE the reactant lies above the free molecule at this structure, so barriers and rates from that state mean little there."], "run_times": ["a search for a fragment's layers with the learned potential PET-MAD (103 atoms): 1,825 s on 16 vCPUs (AMD EPYC).", "anneals by molecular dynamics, and relaxations with a learned potential, and not DFT (95 atoms): 102 s on one shared H100.", "relaxations with a learned potential, and not DFT (95 atoms): 1 s on one shared H100.", "rev-vdW-DF2 relaxation of a slab in our DFT code, 5 runs (95 atoms): 98 to 133 s each on 16 vCPUs (AMD EPYC).", "rev-vdW-DF2 single point on a slab in our DFT code, with a search for lower electronic states, 3 runs (95 atoms): 45 to 353 s each on 16 vCPUs (AMD EPYC).", "a search for a fragment's poses with the learned potential PET-MAD (102 atoms): 1,352 s on 16 vCPUs (AMD EPYC).", "a search for a step's saddles with the learned potential PET-MAD, 2 runs (102 to 110 atoms): 1,294 to 2,515 s each on 16 vCPUs (AMD EPYC, Intel Xeon).", "a search for a fragment's poses among spectators with the learned potential PET-MAD (110 atoms): 1,518 s on 16 vCPUs (AMD EPYC).", "rev-vdW-DF2 search for a saddle and its ends in our DFT code, with the learned potential PET-MAD choosing the steps (110 atoms): 2,875 s on 16 vCPUs (Intel Xeon).", "r²SCAN+rVV10 single point on a slab in our DFT code, with a search for lower electronic states (95 atoms): 211 s on 16 vCPUs (AMD EPYC).", "optB88-vdW single point on a slab in our DFT code, with a search for lower electronic states (95 atoms): 77 s on 16 vCPUs (AMD EPYC).", "RPBE single point on a slab in our DFT code, with a search for lower electronic states (95 atoms): 89 s on 16 vCPUs (Intel Xeon).", "rev-vdW-DF2 single point on a slab in our DFT code, with a search for lower electronic states (110 atoms): 390 s on 32 vCPUs (Intel Xeon).", "r²SCAN+rVV10 single point on a slab in our DFT code, with a search for lower electronic states (110 atoms): 424 s on 32 vCPUs (Intel Xeon).", "optB88-vdW single point on a slab in our DFT code, with a search for lower electronic states (110 atoms): 475 s on 32 vCPUs (Intel Xeon).", "RPBE single point on a slab in our DFT code, with a search for lower electronic states (110 atoms): 301 s on 32 vCPUs (Intel Xeon).", "rev-vdW-DF2 force constants of an adsorbate by finite differences in our DFT code, 3 runs (110 atoms): 1,622 to 2,982 s each on 16 vCPUs (Intel Xeon)."]}